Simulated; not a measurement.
{"material": "amorphous Si₈₁La₁₉ oxide", "nominal_atomic_percent": {"La": 6.54, "O": 65.58, "Si": 27.88}, "how_its_cells_were_made": "The learned potential PET-MAD-S 1.6 cooled 6 melts of about 99 atoms (starting temperature 3800 to 4400 K) at 84 to 97 K/ps, with its pressure corrected to DFT's, to 45% of their starting temperature, and then to 300 K in a few ps. VASP, in r²SCAN+rVV10 without spin, then relaxed each glass's atoms and volume at 0 K. Springs kept the hot anions from pairing. So fast a quench leaves more disorder than a real glass has, and the composition may really crystallise or unmix.", "cells": 6, "density": {"method": "The volume that VASP's r²SCAN+rVV10 gave after the learned potential's quench.", "known_error": "It was 4% from the measured density (root mean square) in 45 oxide glasses and dense films.", "g_per_cm3": 3.14}, "thermal_conductivity": {"method": "Calculated by the harmonic theory of Allen and Feldman, in r²SCAN+rVV10 without spin, by our plane-wave PAW DFT code. That relaxed each cell's atoms again at its volume, to 0.003 eV/Å, and found its force constants by perturbation theory, at 500 eV and Γ. They were interpolated to 4×4×4 wavevectors, with the long-ranged forces of the Born charges. A mode's diffusivity sums its couplings to the others by the heat flux, and we gave that sum's delta function a Gaussian's standard deviation of 1.3 to 1.5 meV, which is four spacings of the lower half of the modes. The modes have Bose–Einstein statistics, and the structure is frozen at every temperature. Anharmonicity, the long free paths of sound waves, any electrons' heat and a film's interfaces are left out.", "known_error": "It usually reads low, and it failed its check on films. For about 55 bulk oxide glasses at room temperature, it gave a median 0.8 of the measured value, and 0.65 to 1.1 for eight in ten. About a quarter of those were measured as diffusivities, which we multiplied by our own heat capacities. For 19 oxide and nitride films the median was 0.8 too, but that range was 0.5 to 1.6, and it predicted the changes between one laboratory's films no better than assuming none. In–Zn and In–Ga–Zn oxides read 0.45 to 0.75, and no oxide of Hf or Zr could be checked. Other temperatures are nearly unchecked, and the cold values can be much lower still, as Si₃N₄'s was at 100 K.", "numerical_tests": "In tests on three to fourteen oxide cells each, other k-points, a higher cutoff or HSE06 moved the value at 300 K by under 2%. Twice the atoms moved Al₂O₃'s by 2%, and SiO₂'s by −1 ± 8%. VASP's force constants, with our own sum, agreed within 3% in two cells.", "at_300_k_w_per_m_k": 0.716, "its_standard_error_over_the_cells": 0.02, "by_cell_at_300_k_w_per_m_k": {"1": 0.731, "2": 0.79, "3": 0.718, "4": 0.682, "5": 0.653, "6": 0.723}, "thermal_diffusivity_at_300_k_mm2_per_s": 0.397, "by_temperature_w_per_m_k": {"100 K": 0.363, "150 K": 0.497, "200 K": 0.592, "250 K": 0.662, "300 K": 0.716, "400 K": 0.791, "500 K": 0.839, "600 K": 0.871}}, "minimum_thermal_conductivity": {"method": "Cahill and Pohl's formula, for comparison, with the speeds of sound from Voigt's averages of VASP's r²SCAN+rVV10 elastic constants. For those a learned potential proposed how the ions follow a strain.", "known_error": "For about 75 oxides and nitrides, the value at 300 K was a median 1.0 times the measured one, and 0.7 to 1.6 for eight in ten. Such cells' Young's moduli average about a fifth under the measured ones, so the speeds are probably a tenth low.", "longitudinal_and_transverse_speeds_km_per_s": [4.97, 2.91], "at_300_k_w_per_m_k": 0.91, "at_high_temperature_w_per_m_k": 1.0}, "thermodynamics": {"method": "Our harmonic sums over the same r²SCAN+rVV10 modes of our DFT code, at constant volume.", "known_error": "They weren't checked against measurements. They leave out anharmonicity, expansion, the glass transition and the configurational entropy.", "heat_capacity_j_per_g_k": {"100 K": 0.225, "150 K": 0.34, "200 K": 0.433, "250 K": 0.511, "300 K": 0.575, "400 K": 0.672, "500 K": 0.737, "600 K": 0.781}, "vibrational_entropy_at_300_k_j_per_k_and_mole_of_atoms": 16.0, "zero_point_energy_mev_per_atom": 96.0}, "vibrations": {"method": "Our sums over the same harmonic r²SCAN+rVV10 modes and Allen–Feldman diffusivities of our DFT code, with the cells pooled. A participation ratio is 1 where all atoms share a mode's energy equally.", "known_error": "They weren't checked against measurements. In four cells of various glasses, VASP's wavenumbers agreed within about 5 cm⁻¹ (root mean square). So small a cell describes the lowest band poorly, and overstates a localised mode's participation ratio.", "columns": ["per cent of the modes", "their mean diffusivity in mm²/s", "per cent of the conductivity at 300 K", "their mean participation ratio at Γ", "per cent of the infrared intensity at Γ, by the Born charges of every cell"], "by_wavenumber_per_cm": {"0 to 100": [8.2, 0.664, 21.6, 0.23, 0.6], "100 to 200": [13.5, 0.5, 25.9, 0.41, 2.1], "200 to 300": [12.3, 0.392, 17.2, 0.43, 2.7], "300 to 400": [12.4, 0.358, 14.2, 0.45, 5.2], "400 to 500": [12.4, 0.318, 10.9, 0.46, 11.1], "500 to 600": [5.8, 0.208, 2.9, 0.36, 3.2], "600 to 700": [4.2, 0.259, 2.0, 0.33, 2.3], "700 to 800": [6.0, 0.229, 2.1, 0.28, 4.8], "800 to 900": [4.3, 0.109, 0.6, 0.18, 5.3], "900 to 1000": [6.5, 0.12, 0.7, 0.14, 24.1], "1000 to 1100": [8.2, 0.216, 1.2, 0.22, 27.3], "1100 to 1200": [5.5, 0.252, 0.7, 0.15, 9.6], "1200 to 1300": [0.8, 0.215, 0.1, 0.04, 1.7]}}, "dielectric_response": {"method": "Perturbation theory in r²SCAN+rVV10 by our DFT code, on a shifted 2×2×2 mesh, with the ions' part from the harmonic modes at Γ. One soft mode can dominate that part in a cell, so these are medians over every cell.", "known_error": "These weren't themselves checked against measurements. In 356 oxide cells both constants were a median 2% above those of a method in VASP, whose static constant erred by about 25% against measured oxides. That one was 1.6 to 1.8 times too high for five of nine films with much La or Zr, and only 0.4 to 0.6 of the four highest measured constants, those of Nb₂O₅, SrTa₂O₆, LaLuO₃ and a bismuth borate.", "electronic_dielectric_constant": 2.53, "static_dielectric_constant": 6.78, "mean_born_charges_e": {"La": 3.8, "O": -1.75, "Si": 3.26}}, "run_times": ["r²SCAN+rVV10 relaxation, perturbation theory with a field and Allen–Feldman sums in our DFT code, 6 runs (96 to 104 atoms): 399 to 498 s each on 16 vCPUs (AMD EPYC)."]}